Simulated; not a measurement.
{"series": "A free film of non-polar orthorhombic (Pbcn) Hf0.5Zr0.5O2 with (101) faces, 8 layers of cations thick, at its crystal's own lattice, with both faces ended alike", "what_changes": "the ending", "about": "These values are gathered from the members' own records, and the series may have further members that aren't given here. A pair of members is compared in the methods that have both. The methods disagree on it if two put it in opposite orders, each by more than any stated margin, and it's otherwise too close to tell if one is within that margin. Signs are counted likewise. A percentage is null where the mean size is within the margin. Agreement between methods doesn't show that they're right.", "quantities": [{"quantity": "the film's gap, in eV", "methods_and_checks": [{"for": ["bare"], "about": "Single points, in VASP unless another code is named, on r²SCAN+rVV10 structures that the learned potential PET-MAD searched, at 0 K with static nuclei. One-shot HSE06 is HSE06's energy and levels on r²SCAN+rVV10's orbitals, without self-consistency. The crystals' ionisation energies in HSE06, one-shot or self-consistent, against 9 from photoemission on oxides and GaN: 7% off on average (our mark is 10%), and 3 are too large in size; the changes between them are 71% off (mark 50%), and 24 of 27 go the right way. This missed our marks. A search with twice the effort, from another seed, found a lower form, by over 0.02 J/m², in 0 of 40 bare films that keep their phase. The largest gain was 0.00 J/m², or 0% of their mean surface energy. The records give the forms so found, but a film with no such start may have missed as much. One-shot gaps are wider than self-consistent ones by 10% in TiO2, 32% in CeO2, and within 5% of them in our other compounds that had both."}, {"for": ["2 × (H2O taken up) on each face", "3 × (H2O taken up) on each face"], "about": "Single points, in VASP unless another code is named, on r²SCAN+rVV10 structures that the learned potential PET-MAD searched, at 0 K with static nuclei. One-shot HSE06 is HSE06's energy and levels on r²SCAN+rVV10's orbitals, without self-consistency. The crystals' ionisation energies in HSE06, one-shot or self-consistent, against 9 from photoemission on oxides and GaN: 7% off on average (our mark is 10%), and 3 are too large in size; the changes between them are 71% off (mark 50%), and 24 of 27 go the right way. This missed our marks. A search with twice the effort, from another seed, found a lower form, by over 0.02 J/m², in 3 of 34 films with an ending or moved ions that keep their phase. The largest gain was 0.09 J/m², or 8% of their mean surface energy. The records give the forms so found, but a film with no such start may have missed as much. With hydrogen on the faces, the levels depend on which of several nearly tied arrangements is lowest. In 33 of our first 94 watered films with several forms, those within 0.1 eV of each other differed by over 0.5 eV in the vacuum's step, and by up to 1.9 eV, or 30% of an ionisation energy. One-shot gaps are wider than self-consistent ones by 10% in TiO2, 32% in CeO2, and within 5% of them in our other compounds that had both."}], "members": [{"member": "bare", "note": "A film that we count as having left this phase is 0.20 J/m² lower in r²SCAN+rVV10. It narrowly fails our marks itself, but is counted as keeping its phase, since it has a thicker film's faces. Any faces with which it leaves its phase are passed over, so its faces needn't be those that it has at other thicknesses.", "r²SCAN+rVV10": 4.37, "one-shot HSE06": 5.57, "HSE06": 5.44}, {"member": "2 × (H2O taken up) on each face", "note": "A film that we count as having left this phase is 0.03 J/m² lower in r²SCAN+rVV10. The bare film that its change counts from is only metastable, 0.20 J/m² over one that has left the phase, in r²SCAN+rVV10.", "r²SCAN+rVV10": 5.06, "one-shot HSE06": 6.33}, {"member": "3 × (H2O taken up) on each face", "note": "The bare film that its change counts from is only metastable, 0.20 J/m² over one that has left the phase, in r²SCAN+rVV10.", "r²SCAN+rVV10": 5.01, "one-shot HSE06": 6.27}], "agreement": {"margin": 0.05, "all methods": {"on_each_member's_sign": {"agree": 3, "disagree": 0}, "on_each_pair's_order": {"agree": 2, "disagree": 0, "too_close_to_tell": 1}}, "one-shot HSE06 against r²SCAN+rVV10": {"on_each_member's_sign": {"agree": 3, "disagree": 0}, "on_each_pair's_order": {"agree": 2, "disagree": 0, "too_close_to_tell": 1}, "mean_difference": 1.24, "mean_absolute_difference_as_percent_of_the_mean_size": 25.8, "mean_absolute_difference_in_changes_between_members_as_percent_of_their_mean_size": 10.1}}}, {"quantity": "the crystal's ionisation energy through the film's faces, as their mean, in eV", "methods_and_checks": [{"for": ["bare"], "about": "Single points, in VASP unless another code is named, on r²SCAN+rVV10 structures that the learned potential PET-MAD searched, at 0 K with static nuclei. One-shot HSE06 is HSE06's energy and levels on r²SCAN+rVV10's orbitals, without self-consistency. The crystals' ionisation energies in HSE06, one-shot or self-consistent, against 9 from photoemission on oxides and GaN: 7% off on average (our mark is 10%), and 3 are too large in size; the changes between them are 71% off (mark 50%), and 24 of 27 go the right way. This missed our marks. A search with twice the effort, from another seed, found a lower form, by over 0.02 J/m², in 0 of 40 bare films that keep their phase. The largest gain was 0.00 J/m², or 0% of their mean surface energy. The records give the forms so found, but a film with no such start may have missed as much. One-shot gaps are wider than self-consistent ones by 10% in TiO2, 32% in CeO2, and within 5% of them in our other compounds that had both."}, {"for": ["2 × (H2O taken up) on each face", "3 × (H2O taken up) on each face"], "about": "Single points, in VASP unless another code is named, on r²SCAN+rVV10 structures that the learned potential PET-MAD searched, at 0 K with static nuclei. One-shot HSE06 is HSE06's energy and levels on r²SCAN+rVV10's orbitals, without self-consistency. The crystals' ionisation energies in HSE06, one-shot or self-consistent, against 9 from photoemission on oxides and GaN: 7% off on average (our mark is 10%), and 3 are too large in size; the changes between them are 71% off (mark 50%), and 24 of 27 go the right way. This missed our marks. A search with twice the effort, from another seed, found a lower form, by over 0.02 J/m², in 3 of 34 films with an ending or moved ions that keep their phase. The largest gain was 0.09 J/m², or 8% of their mean surface energy. The records give the forms so found, but a film with no such start may have missed as much. With hydrogen on the faces, the levels depend on which of several nearly tied arrangements is lowest. In 33 of our first 94 watered films with several forms, those within 0.1 eV of each other differed by over 0.5 eV in the vacuum's step, and by up to 1.9 eV, or 30% of an ionisation energy. One-shot gaps are wider than self-consistent ones by 10% in TiO2, 32% in CeO2, and within 5% of them in our other compounds that had both."}], "members": [{"member": "bare", "note": "A film that we count as having left this phase is 0.20 J/m² lower in r²SCAN+rVV10. It narrowly fails our marks itself, but is counted as keeping its phase, since it has a thicker film's faces. Any faces with which it leaves its phase are passed over, so its faces needn't be those that it has at other thicknesses.", "r²SCAN+rVV10": 7.24, "one-shot HSE06": 8.0, "HSE06": 7.98}, {"member": "2 × (H2O taken up) on each face", "note": "A film that we count as having left this phase is 0.03 J/m² lower in r²SCAN+rVV10. The bare film that its change counts from is only metastable, 0.20 J/m² over one that has left the phase, in r²SCAN+rVV10.", "r²SCAN+rVV10": 6.97, "one-shot HSE06": 7.72}, {"member": "3 × (H2O taken up) on each face", "note": "The bare film that its change counts from is only metastable, 0.20 J/m² over one that has left the phase, in r²SCAN+rVV10.", "r²SCAN+rVV10": 6.34, "one-shot HSE06": 7.1}], "agreement": {"margin": 0.05, "all methods": {"on_each_member's_sign": {"agree": 3, "disagree": 0}, "on_each_pair's_order": {"agree": 3, "disagree": 0}}, "one-shot HSE06 against r²SCAN+rVV10": {"on_each_member's_sign": {"agree": 3, "disagree": 0}, "on_each_pair's_order": {"agree": 3, "disagree": 0}, "mean_difference": 0.757, "mean_absolute_difference_as_percent_of_the_mean_size": 11.0, "mean_absolute_difference_in_changes_between_members_as_percent_of_their_mean_size": 1.1}}}, {"quantity": "the mean surface stress, in N/m", "methods_and_checks": [{"for": ["bare"], "about": "Single points, in VASP unless another code is named, on r²SCAN+rVV10 structures that the learned potential PET-MAD searched, at 0 K with static nuclei. One-shot HSE06 is HSE06's energy and levels on r²SCAN+rVV10's orbitals, without self-consistency. It hasn't been checked against measurements. A search with twice the effort, from another seed, found a lower form, by over 0.02 J/m², in 0 of 40 bare films that keep their phase. The largest gain was 0.00 J/m², or 0% of their mean surface energy. The records give the forms so found, but a film with no such start may have missed as much."}, {"for": ["2 × (H2O taken up) on each face", "3 × (H2O taken up) on each face"], "about": "Single points, in VASP unless another code is named, on r²SCAN+rVV10 structures that the learned potential PET-MAD searched, at 0 K with static nuclei. One-shot HSE06 is HSE06's energy and levels on r²SCAN+rVV10's orbitals, without self-consistency. It hasn't been checked against measurements. A search with twice the effort, from another seed, found a lower form, by over 0.02 J/m², in 3 of 34 films with an ending or moved ions that keep their phase. The largest gain was 0.09 J/m², or 8% of their mean surface energy. The records give the forms so found, but a film with no such start may have missed as much."}], "members": [{"member": "bare", "note": "A film that we count as having left this phase is 0.20 J/m² lower in r²SCAN+rVV10. It narrowly fails our marks itself, but is counted as keeping its phase, since it has a thicker film's faces. Any faces with which it leaves its phase are passed over, so its faces needn't be those that it has at other thicknesses.", "r²SCAN+rVV10": 3.47}, {"member": "2 × (H2O taken up) on each face", "note": "A film that we count as having left this phase is 0.03 J/m² lower in r²SCAN+rVV10. The bare film that its change counts from is only metastable, 0.20 J/m² over one that has left the phase, in r²SCAN+rVV10.", "r²SCAN+rVV10": 2.02}, {"member": "3 × (H2O taken up) on each face", "note": "The bare film that its change counts from is only metastable, 0.20 J/m² over one that has left the phase, in r²SCAN+rVV10.", "r²SCAN+rVV10": 0.44}]}, {"quantity": "the mean surface energy of its two faces, against free H2O at 0 K, in J/m²", "methods_and_checks": ["Single points, in VASP unless another code is named, on r²SCAN+rVV10 structures that the learned potential PET-MAD searched, at 0 K with static nuclei. One-shot HSE06 is HSE06's energy and levels on r²SCAN+rVV10's orbitals, without self-consistency. r²SCAN+rVV10's adsorption energies of water, with no vibrations, against 10 heats measured on oxides' powders: 39% off on average (our mark is 25%), and 10 are too large in size; the changes between them are 59% off (mark 50%), and 26 of 33 go the right way. This missed our marks. r²SCAN+rVV10's adsorption energies of water and ammonia, with no vibrations, against 6 from thermal desorption off single faces of TiO2 and MgO: 24% off on average (our mark is 25%), and 5 are too large in size; the changes between them are 40% off (mark 50%), and 6 of 6 go the right way. This met our marks. r²SCAN+rVV10's surface energies with water, against 7 measured on powders: 62% off on average (our mark is 25%), and 0 are too large in size; the changes between them are 92% off (mark 50%), and 13 of 17 go the right way. This missed our marks. A search with twice the effort, from another seed, found a lower form, by over 0.02 J/m², in 3 of 34 films with an ending or moved ions that keep their phase. The largest gain was 0.09 J/m², or 8% of their mean surface energy. The records give the forms so found, but a film with no such start may have missed as much."], "members": [{"member": "2 × (H2O taken up) on each face", "note": "A film that we count as having left this phase is 0.03 J/m² lower in r²SCAN+rVV10. The bare film that its change counts from is only metastable, 0.20 J/m² over one that has left the phase, in r²SCAN+rVV10.", "r²SCAN+rVV10": 0.383, "r²SCAN": 0.279, "PBEsol": 0.24, "LDA": 0.168, "one-shot HSE06": 0.308}, {"member": "3 × (H2O taken up) on each face", "note": "The bare film that its change counts from is only metastable, 0.20 J/m² over one that has left the phase, in r²SCAN+rVV10.", "r²SCAN+rVV10": -0.059, "r²SCAN": -0.112, "PBEsol": -0.148, "LDA": -0.377, "one-shot HSE06": -0.036}], "agreement": {"margin": 0.02, "all methods": {"on_each_member's_sign": {"agree": 2, "disagree": 0}, "on_each_pair's_order": {"agree": 1, "disagree": 0}}, "r²SCAN against r²SCAN+rVV10": {"on_each_member's_sign": {"agree": 2, "disagree": 0}, "on_each_pair's_order": {"agree": 1, "disagree": 0}, "mean_difference": -0.0785, "mean_absolute_difference_as_percent_of_the_mean_size": 35.5, "mean_absolute_difference_in_changes_between_members_as_percent_of_their_mean_size": 11.5}, "PBEsol against r²SCAN+rVV10": {"on_each_member's_sign": {"agree": 2, "disagree": 0}, "on_each_pair's_order": {"agree": 1, "disagree": 0}, "mean_difference": -0.116, "mean_absolute_difference_as_percent_of_the_mean_size": 52.5, "mean_absolute_difference_in_changes_between_members_as_percent_of_their_mean_size": 12.2}, "LDA against r²SCAN+rVV10": {"on_each_member's_sign": {"agree": 2, "disagree": 0}, "on_each_pair's_order": {"agree": 1, "disagree": 0}, "mean_difference": -0.267, "mean_absolute_difference_as_percent_of_the_mean_size": 120.6, "mean_absolute_difference_in_changes_between_members_as_percent_of_their_mean_size": 23.3}, "one-shot HSE06 against r²SCAN+rVV10": {"on_each_member's_sign": {"agree": 2, "disagree": 0}, "on_each_pair's_order": {"agree": 1, "disagree": 0}, "mean_difference": -0.026, "mean_absolute_difference_as_percent_of_the_mean_size": 22.2, "mean_absolute_difference_in_changes_between_members_as_percent_of_their_mean_size": 22.2}}}, {"quantity": "the film's energy over the compound's usual crystal, against free H2O at 0 K, in meV per cation", "methods_and_checks": ["Single points, in VASP unless another code is named, on r²SCAN+rVV10 structures that the learned potential PET-MAD searched, at 0 K with static nuclei. One-shot HSE06 is HSE06's energy and levels on r²SCAN+rVV10's orbitals, without self-consistency. r²SCAN+rVV10's adsorption energies of water, with no vibrations, against 10 heats measured on oxides' powders: 39% off on average (our mark is 25%), and 10 are too large in size; the changes between them are 59% off (mark 50%), and 26 of 33 go the right way. This missed our marks. r²SCAN+rVV10's adsorption energies of water and ammonia, with no vibrations, against 6 from thermal desorption off single faces of TiO2 and MgO: 24% off on average (our mark is 25%), and 5 are too large in size; the changes between them are 40% off (mark 50%), and 6 of 6 go the right way. This met our marks. r²SCAN+rVV10's surface energies with water, against 7 measured on powders: 62% off on average (our mark is 25%), and 0 are too large in size; the changes between them are 92% off (mark 50%), and 13 of 17 go the right way. This missed our marks. A search with twice the effort, from another seed, found a lower form, by over 0.02 J/m², in 3 of 34 films with an ending or moved ions that keep their phase. The largest gain was 0.09 J/m², or 8% of their mean surface energy. The records give the forms so found, but a film with no such start may have missed as much."], "members": [{"member": "2 × (H2O taken up) on each face", "note": "A film that we count as having left this phase is 0.03 J/m² lower in r²SCAN+rVV10. The bare film that its change counts from is only metastable, 0.20 J/m² over one that has left the phase, in r²SCAN+rVV10.", "r²SCAN+rVV10": 254.3, "r²SCAN": 196.5, "PBEsol": 222.7, "LDA": 248.0, "one-shot HSE06": 180.4}, {"member": "3 × (H2O taken up) on each face", "note": "The bare film that its change counts from is only metastable, 0.20 J/m² over one that has left the phase, in r²SCAN+rVV10.", "r²SCAN+rVV10": 113.0, "r²SCAN": 71.5, "PBEsol": 98.9, "LDA": 74.0, "one-shot HSE06": 70.8}], "agreement": {"margin": 3.0, "all methods": {"on_each_member's_sign": {"agree": 2, "disagree": 0}, "on_each_pair's_order": {"agree": 1, "disagree": 0}}, "r²SCAN against r²SCAN+rVV10": {"on_each_member's_sign": {"agree": 2, "disagree": 0}, "on_each_pair's_order": {"agree": 1, "disagree": 0}, "mean_difference": -49.7, "mean_absolute_difference_as_percent_of_the_mean_size": 27.0, "mean_absolute_difference_in_changes_between_members_as_percent_of_their_mean_size": 11.5}, "PBEsol against r²SCAN+rVV10": {"on_each_member's_sign": {"agree": 2, "disagree": 0}, "on_each_pair's_order": {"agree": 1, "disagree": 0}, "mean_difference": -22.9, "mean_absolute_difference_as_percent_of_the_mean_size": 12.4, "mean_absolute_difference_in_changes_between_members_as_percent_of_their_mean_size": 12.4}, "LDA against r²SCAN+rVV10": {"on_each_member's_sign": {"agree": 2, "disagree": 0}, "on_each_pair's_order": {"agree": 1, "disagree": 0}, "mean_difference": -22.7, "mean_absolute_difference_as_percent_of_the_mean_size": 12.3, "mean_absolute_difference_in_changes_between_members_as_percent_of_their_mean_size": 23.1}, "one-shot HSE06 against r²SCAN+rVV10": {"on_each_member's_sign": {"agree": 2, "disagree": 0}, "on_each_pair's_order": {"agree": 1, "disagree": 0}, "mean_difference": -58.1, "mean_absolute_difference_as_percent_of_the_mean_size": 31.6, "mean_absolute_difference_in_changes_between_members_as_percent_of_their_mean_size": 22.4}}}, {"quantity": "the energy of the change from the bare film, against free H2O at 0 K, in eV for each (H2O taken up)", "methods_and_checks": ["Single points, in VASP unless another code is named, on r²SCAN+rVV10 structures that the learned potential PET-MAD searched, at 0 K with static nuclei. One-shot HSE06 is HSE06's energy and levels on r²SCAN+rVV10's orbitals, without self-consistency. r²SCAN+rVV10's adsorption energies of water, with no vibrations, against 10 heats measured on oxides' powders: 39% off on average (our mark is 25%), and 10 are too large in size; the changes between them are 59% off (mark 50%), and 26 of 33 go the right way. This missed our marks. r²SCAN+rVV10's adsorption energies of water and ammonia, with no vibrations, against 6 from thermal desorption off single faces of TiO2 and MgO: 24% off on average (our mark is 25%), and 5 are too large in size; the changes between them are 40% off (mark 50%), and 6 of 6 go the right way. This met our marks. r²SCAN+rVV10's surface energies with water, against 7 measured on powders: 62% off on average (our mark is 25%), and 0 are too large in size; the changes between them are 92% off (mark 50%), and 13 of 17 go the right way. This missed our marks. A search with twice the effort, from another seed, found a lower form, by over 0.02 J/m², in 3 of 34 films with an ending or moved ions that keep their phase. The largest gain was 0.09 J/m², or 8% of their mean surface energy. The records give the forms so found, but a film with no such start may have missed as much."], "members": [{"member": "2 × (H2O taken up) on each face", "note": "A film that we count as having left this phase is 0.03 J/m² lower in r²SCAN+rVV10. The bare film that its change counts from is only metastable, 0.20 J/m² over one that has left the phase, in r²SCAN+rVV10.", "r²SCAN+rVV10": -1.772, "r²SCAN": -1.662, "PBEsol": -1.515, "LDA": -1.826, "one-shot HSE06": -1.551}, {"member": "3 × (H2O taken up) on each face", "note": "The bare film that its change counts from is only metastable, 0.20 J/m² over one that has left the phase, in r²SCAN+rVV10.", "r²SCAN+rVV10": -1.558, "r²SCAN": -1.441, "PBEsol": -1.34, "LDA": -1.682, "one-shot HSE06": -1.327}], "agreement": {"margin": 0.03, "all methods": {"on_each_member's_sign": {"agree": 2, "disagree": 0}, "on_each_pair's_order": {"agree": 1, "disagree": 0}}, "r²SCAN against r²SCAN+rVV10": {"on_each_member's_sign": {"agree": 2, "disagree": 0}, "on_each_pair's_order": {"agree": 1, "disagree": 0}, "mean_difference": 0.114, "mean_absolute_difference_as_percent_of_the_mean_size": 6.8, "mean_absolute_difference_in_changes_between_members_as_percent_of_their_mean_size": 3.3}, "PBEsol against r²SCAN+rVV10": {"on_each_member's_sign": {"agree": 2, "disagree": 0}, "on_each_pair's_order": {"agree": 1, "disagree": 0}, "mean_difference": 0.238, "mean_absolute_difference_as_percent_of_the_mean_size": 14.3, "mean_absolute_difference_in_changes_between_members_as_percent_of_their_mean_size": 18.2}, "LDA against r²SCAN+rVV10": {"on_each_member's_sign": {"agree": 2, "disagree": 0}, "on_each_pair's_order": {"agree": 1, "disagree": 0}, "mean_difference": -0.089, "mean_absolute_difference_as_percent_of_the_mean_size": 5.3, "mean_absolute_difference_in_changes_between_members_as_percent_of_their_mean_size": 32.7}, "one-shot HSE06 against r²SCAN+rVV10": {"on_each_member's_sign": {"agree": 2, "disagree": 0}, "on_each_pair's_order": {"agree": 1, "disagree": 0}, "mean_difference": 0.226, "mean_absolute_difference_as_percent_of_the_mean_size": 13.6, "mean_absolute_difference_in_changes_between_members_as_percent_of_their_mean_size": 4.7}}}]}